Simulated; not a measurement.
{"formula": "Fr2MgH4", "space_group": "I4/mmm", "property": "refractive index and optical absorption", "method": {"name": "r²SCAN by independent particles, moved to HSE06's gap, without excitons, local fields, phonons or spin–orbit coupling", "program": "dft", "known_error": "In our tests on 54 crystals with direct gaps over 1.2 eV, it missed the refractive index measured below the gap by 3% on average, while Abbe numbers were about a quarter too high, and absorption near the edge was often only half the measured."}, "notes": ["The onsets share the error of HSE06's gap. In our tests on 150 semiconductors to which it gave 1 to 4 eV, HSE06 missed the measured gap by 0.3 eV on average, and was up to about 1 eV too narrow in ionic ones.", "Coordinates of k are in the reciprocal axes of the conventional cell.", "The remaining notes are on the crystal's structure and ground state.", "Nearly all the compounds of Fr from which the hull is built are copies of like elements' compounds, so a missing competing phase is likelier than usual.", "The gap in r²SCAN is typically 20 to 30% too narrow, by our tests."], "caution": "The crystal's structure or ground state is in some doubt; see the notes after the results.", "values": {"refractive_index_at_long_wavelengths": 1.89, "electronic_permittivity": 3.59, "refractive_index_at_589_nm": 1.96, "refractive_index_at_589_nm_by_polarisation": {"across c": 1.96, "along c": 1.94}, "birefringence_at_long_wavelengths": 0.022, "birefringence_at_589_nm": 0.025, "abbe_number": 20, "onset_of_direct_absorption_at_1_per_μm_eV": 3.94, "onset_above_band_gap_eV": 0.27, "onset_of_direct_absorption_at_10_per_μm_eV": 4.5, "direct_absorption_at_589_nm_per_μm": 0, "efficiency_of_an_ideal_solar_cell_0.5_μm_thick_by_direct_absorption_percent": 0.1}, "structure": {"cell": {"a": 4.348, "c": 15.251}, "sites": [["Fr", "4e", 0, 0, 0.3526], ["Mg", "2a", 0, 0, 0], ["H", "4c", 0, 0.5, 0], ["H", "4e", 0, 0, 0.1261]], "relaxed_in": "r²SCAN", "starting_structure": "a guess, made by putting other elements into another crystal's structure, with its cell estimated from like compounds, by learned potentials and a fit to DFT's volumes"}, "ground_state": {"method": "r²SCAN", "program": "dft", "energy_above_hull_meV_per_atom": 15, "magnetic_order": "none"}, "notes_on_the_results": {"notes": ["Every transition is moved up by 0.43 eV, which makes the least direct gap 3.88 eV, as in HSE06. The band gap in HSE06 is 3.67 eV, and without phonons nothing is absorbed between the two.", "The transition across r²SCAN's least direct gap, at a point near k = (0.19, 0.19, 0), is weak: its Kane energy 2|p|²/m is 0.38 eV, as a mean over polarisations (0.57 across c and 0.00 along c). The first transition at that point whose mean Kane energy is 1 eV or more lies 0.55 eV higher.", "Up to 11 eV, the mean ε₂, smoothed by 0.1 eV, has peaks of 3.2 at 5.2 eV and 6.0 at 6.2 eV.", "The remaining notes are on the crystal's structure and ground state.", "Another structure of this formula, one built by analogy with a form of Cs₂MgH₄, in space group Pnma, lies 12 meV per atom below the crystal."]}, "run_times": {"this_property": ["HSE06 single point with band energies (7 atoms, 75 k-points, bands at 7 k-points): 18 s on 16 vCPUs (Intel Xeon).", "r²SCAN single point with independent-particle optics, 2 runs (7 atoms, 147 k-points): 9 s (1 k-point for the optics, 14 empty bands) and 49 s (29 empty bands, k·p interpolation between the k-points) on 4 vCPUs (Intel Xeon).", "Together these used 8.7 vCPU-minutes."]}}